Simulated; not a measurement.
{"formula": "CsLiSO4", "space_group": "Pnma", "property": "the elastic constants, and the bulk, shear and Young's moduli", "method": {"name": "small strains, starting from the crystal as relaxed in vdW-DF2", "program": "VASP 6.6.1", "run_in": "vdW-DF2", "as_run": ["VASP strained the relaxed crystal, in vdW-DF2."], "in_general": "The cell is strained slightly along each independent direction, its atoms are relaxed, and the elastic constants are read from the stresses, in the ground state's own method and magnetic order. The moduli are Hill's means for a dense polycrystal at 0 K. They say how a perfect crystal gives at first, and nothing of when it yields or breaks. Our DFT code, VASP or ABINIT gives the forces and stresses, and our own scripts fit the constants to them. Outside our DFT code they also relax the atoms, and they correct VASP's stress for its cutoff."}, "notes": ["VASP strained the relaxed crystal, in vdW-DF2."], "caution": "Some of these results are doubtful; see the notes after them.", "values": {"bulk_modulus_in_GPa": null, "shear_modulus_in_GPa": null, "Young's_modulus_in_GPa": null}, "structure": {"cell": {"a": 8.827, "b": 5.536, "c": 9.691}, "sites": [["Cs", "4c", 0.0025, 0.25, 0.2153], ["Li", "4c", 0.3211, 0.25, 0.9182], ["S", "4c", 0.2076, 0.25, 0.5811], ["O", "4c", 0.0381, 0.25, 0.5783], ["O", "4c", 0.2623, 0.25, 0.7279], ["O", "8d", 0.2321, 0.5283, 0.0085]], "relaxed_in": "vdW-DF2", "starting_structure": "a measured one from the Crystallography Open Database"}, "notes_on_the_results": {"notes": ["Stiffness: a strain of about 1% moves atoms by up to 0.34 Å, too far for the stresses to be taken as linear in it, so there are no reliable elastic constants. The crystal is very soft along that motion, or unstable. Atoms of the site O2 move furthest, one of them roughly along b, under the strain ε₁ = +1%, ε₄ = +1.5% (x along a and y in the plane of a and b).", "A linear fit to the stresses all the same gives, in GPa, C₁₁ = 32.2, C₁₂ = 18.3, C₁₃ = 22.0, C₂₂ = 66.0, C₂₃ = 32.0, C₃₃ = 68.5, C₄₄ = 9.8, C₅₅ = 11.0, C₆₆ = 11.7 (atoms relaxed under strains of about 1%, x along a and y in the plane of a and b). Hill's mean of those gives a bulk modulus of 31.6 GPa and a shear modulus of 12.3 GPa. These numbers may be far off, and don't count as results."]}, "run_times": {"this_calculation": ["The learned potential PET-OMat, finite-difference Hessian to precondition DFT's relaxation, 6 runs (28 atoms): 13 to 16 s each on 4 vCPUs (AMD EPYC), summing to 86 s.", "VASP, vdW-DF2 relaxation in a fixed cell for the elastic constants, 6 runs (28 atoms, 54 k-points): from 15 min (6 steps) to 38 min (19 steps) on 32 vCPUs, summing to 2.7 h.", "Together these used 85 vCPU-hours."]}}